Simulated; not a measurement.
{"formula": "BaYCuTe3", "space_group": "Cmcm", "property": "Raman spectrum", "method": {"name": "harmonic modes at Γ, from force constants by displacements in r²SCAN+rVV10, and Born charges and Raman tensors by perturbation theory in r²SCAN, with Placzek's formula for a powder's areas at 532 nm and 300 K, off resonance", "program": "The DFT code, with our own scripts for the modes, their symmetries and their areas", "known_error": "In our tests on 40 insulators, half of 110 measured Raman lines were met within 1.4%, and nine in ten within 7%; the line of largest area was the one that is measured strongest in 8 of 10 crystals (whose spectra we took from memory), and no efficiency was set against a measured one."}, "notes": ["Strongest means of largest area. Widths aren't calculated, and a narrow line may stand taller.", "Only a few kinds of bond are examined in naming a mode's motion, so it may also stretch others.", "The values leave out spin–orbit coupling.", "The remaining notes are on the crystal's structure and ground state.", "r²SCAN+rVV10 puts Cu's and Ag's filled d levels too high, so such a compound's gap is typically 0.6 to 1.1 eV too narrow, and can close.", "With spin–orbit coupling a gap in r²SCAN+rVV10 is usually too narrow, so it needn't be nearer the real one than the gap without."], "caution": "Some of these results are doubtful; see the notes after them.", "values": {"lines_allowed_by_symmetry": 15, "strongest_line_cm-1": 55, "strongest_line_percent_of_area": 22, "strongest_line_efficiency_1e-9_per_cm_per_sr": 440, "total_efficiency_1e-9_per_cm_per_sr": 2000, "lines": [{"frequency_cm-1": 45, "symmetry": "B1g", "area_percent_of_strongest": null, "kinetic_energy_and_motion": "Te 43%, Cu 36%, Ba 21%"}, {"frequency_cm-1": 55, "symmetry": "Ag", "area_percent_of_strongest": 100, "kinetic_energy_and_motion": "Te 47%, Ba 31%, Cu 22%"}, {"frequency_cm-1": 56, "symmetry": "B3g", "area_percent_of_strongest": 38, "kinetic_energy_and_motion": "Te 48%, Ba 37%"}, {"frequency_cm-1": 69, "symmetry": "B3g", "area_percent_of_strongest": 31, "kinetic_energy_and_motion": "Ba 44%, Cu 29%, Te 26%"}, {"frequency_cm-1": 74, "symmetry": "B1g", "area_percent_of_strongest": 13, "kinetic_energy_and_motion": "Ba 53%, Cu 24%, Te 23%"}, {"frequency_cm-1": 77, "symmetry": "Ag", "area_percent_of_strongest": 20, "kinetic_energy_and_motion": "Ba 54%, Te 33%"}, {"frequency_cm-1": 100, "symmetry": "B2g", "area_percent_of_strongest": 27, "kinetic_energy_and_motion": "Te 100%"}, {"frequency_cm-1": 108, "symmetry": "B1g", "area_percent_of_strongest": 14, "kinetic_energy_and_motion": "Te 77%, Ba 22%"}, {"frequency_cm-1": 117, "symmetry": "B3g", "area_percent_of_strongest": "<1", "kinetic_energy_and_motion": "Te 84%"}, {"frequency_cm-1": 124, "symmetry": "Ag", "area_percent_of_strongest": 29, "kinetic_energy_and_motion": "Te 89%"}, {"frequency_cm-1": 125, "symmetry": "B1g", "area_percent_of_strongest": 20, "kinetic_energy_and_motion": "Te 57%, Cu 39%; stretches Cu–Te"}, {"frequency_cm-1": 128, "symmetry": "Ag", "area_percent_of_strongest": 38, "kinetic_energy_and_motion": "Te 87%"}, {"frequency_cm-1": 137, "symmetry": "Ag", "area_percent_of_strongest": 93, "kinetic_energy_and_motion": "Cu 56%, Te 44%; stretches Cu–Te"}, {"frequency_cm-1": 142, "symmetry": "B3g", "area_percent_of_strongest": 26, "kinetic_energy_and_motion": "Cu 50%, Te 49%; stretches Cu–Te"}, {"frequency_cm-1": 143, "symmetry": "B3g", "area_percent_of_strongest": 4, "kinetic_energy_and_motion": "Te 92%"}], "optical_modes_by_where_symmetry_allows_them": {"Raman": "5Ag + 4B1g + B2g + 5B3g", "infrared": "6B1u + 6B2u + 4B3u", "neither Raman nor infrared": "2Au"}, "mean_electronic_permittivity": 8.12}, "structure": {"cell": {"a": 4.41, "b": 14.79, "c": 11.355}, "sites": [["Ba", "4c", 0, 0.2507, 0.25], ["Y", "4a", 0, 0, 0], ["Cu", "4c", 0, 0.5334, 0.25], ["Te", "4c", 0, 0.9306, 0.25], ["Te", "8f", 0, 0.3625, 0.5613]], "relaxed_in": "r²SCAN+rVV10", "starting_structure": "a measured one from the Crystallography Open Database"}, "ground_state": {"method": "r²SCAN+rVV10", "program": "dft", "energy_above_hull_meV_per_atom": 0, "magnetic_order": "none"}, "notes_on_the_results": {"notes": ["Its lines under 50 cm⁻¹ aren't counted among the strongest, in the shares or in the efficiencies. They lie close to the laser's own line, and their areas go nearly as the inverse square of an unsure frequency. As calculated, and in percent of the strongest line above 50 cm⁻¹, the area is 124 at 45 cm⁻¹.", "The line at 137 cm⁻¹ is 93% as strong as the strongest, so a small error could make them change places.", "A spectrum might not resolve the strongest and the line at 56.0 cm⁻¹. As one line, they would have an efficiency of 609 × 10⁻⁹ per cm and steradian, but only vibrations that symmetry makes equal count as one line here.", "In the vibration at 55 cm⁻¹, with the largest move of an atom taken as 0.1 Å, the first-order changes of length include −0.01 to +0.02 Å for Cu–Te (2.64 to 2.68 Å long), −0.02 to +0.03 Å for Y–Te (3.02 to 3.08 Å long) and −0.04 to +0.07 Å for Ba–Te (3.46 to 3.90 Å long, and changing most at 3.90).", "For the three strongest lines above 50 cm⁻¹, the sites with at least 15% of the kinetic energy are: Ba (31%), Te1 (30%), Cu (22%) and Te2 (17%) in the Ag line at 55 cm⁻¹; Cu (56%) and Te2 (42%) in the Ag line at 137 cm⁻¹; Te1 (67%) and Te2 (20%) in the Ag line at 128 cm⁻¹. An element's sites are numbered in the structure's order.", "With a least direct gap of only 1.09 eV in r²SCAN+rVV10, the Raman strengths are rough, and in our test a gap of 1.2 eV gave ZnO the wrong strongest line. They grow fast as a gap narrows, so any error in the gap shows in them, and a laser of 2.33 eV that is near the real gap, or above it, gives other strengths, by resonance.", "A separate calculation of its harmonic spectrum, by frozen waves, found no imaginary mode at its own wavevectors."]}, "run_times": {"this_property": ["r²SCAN+rVV10 finite-difference Γ-point phonons with their ground state (12 atoms, 80 k-points): 2.2 min on 16 vCPUs (AMD EPYC).", "r²SCAN DFPT permittivity and Born charges with their ground state (12 atoms, 80 k-points, 605-point k-mesh for the density and further k-points of its own for the field's response): 2.6 min on 16 vCPUs (AMD EPYC).", "r²SCAN DFPT Raman tensors and χ⁽²⁾ with their ground state (12 atoms, 50 k-points, 845-point k-mesh for the density and further k-points of its own for the field's response): 10 min on 16 vCPUs (AMD EPYC).", "Together these used 4.0 vCPU-hours."]}}